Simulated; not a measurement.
{"formula": "Rh5GaSn2", "space_group": "Pbam", "property": "optical response and colour of a metal", "method": {"name": "r²SCAN", "program": "dft", "known_error": "In our tests on 21 metals, its reflectance near 633 nm missed the measured one by 4 percentage points in the median, but by 19 to 28 in copper, TiN and AuAl₂, and in an earlier test by 38 in VN."}, "notes": ["The spectrum is that of independent particles, without local fields or spin–orbit coupling. The free electrons' damping isn't calculated, but taken as 0.1 eV. The transitions between bands are smeared by 0.1 eV, and their lifetimes, which would smooth peaks and dips, are left out.", "A reflectance is a flat surface's at normal incidence, and the colour is that of its mirror reflection in daylight. They and ε are means over polarisations. The film is free-standing and has that mean ε, and the sunlight is AM1.5G. The sphere is far smaller than the wavelength, and a value for a range is a mean over photon energy.", "The lowest plasmon is taken as the first energy at which ε₁ rises through zero with an ε₂ under 2, or under 5 if that zero is sharp. The strongest peak of energy loss can lie far higher. Over 8 eV ε₁ often grazes zero, so the plasmon can be many eV wide, and another zero could have counted. Its energy hasn't been tested against measurement."], "structure": {"cell": {"a": 5.475, "b": 10.527, "c": 4.218}, "sites": [["Rh", "2a", 0, 0, 0], ["Rh", "4g", 0.1213, 0.2683, 0], ["Rh", "4h", 0.1673, 0.6039, 0.5], ["Ga", "2c", 0, 0.5, 0], ["Sn", "4h", 0.1465, 0.8581, 0.5]], "relaxed_in": "r²SCAN", "starting_structure": "a calculated one from the Alexandria database"}, "values": {"unscreened_plasma_energy_of_free_electrons_eV": 2.28, "least_unscreened_plasma_energy_over_polarisations_eV": 1.99, "polarisation_of_plasmon_and_onset": "along c", "lowest_plasmon_eV": 19.9, "interband_onset_eV": null, "reflectance_percent": {"450 nm": 53, "550 nm": 60, "633 nm": 62, "650 nm": 63}, "permittivity_at_633_nm": {"ε1": -5.2, "ε2": 27}, "interband_ε2": {"0.5 eV": 62, "0.75 eV": 44, "1 eV": 40, "1.25 eV": 38, "1.5 eV": 35, "2 eV": 26, "3 eV": 12, "5 eV": 7.9}, "plasmonic_quality_−ε1/ε2_at_633_nm": 0.19, "colour_CIELAB": {"L*": 82, "a*": 0, "b*": 6, "C*": 6}, "sunlight_absorbed_by_an_opaque_piece_percent": 41, "daylight_through_a_10_nm_film_percent": 21, "width_of_hyperbolic_range_eV": 0.0, "absorption_of_a_small_sphere_in_water_um2_per_um3": {"400 to 700 nm": 16, "700 to 1350 nm": 3.6}, "mean_interband_ε2_from_800_to_2500_nm": 43}, "ground_state": {"method": "r²SCAN", "program": "dft", "energy_above_hull_meV_per_atom": 6, "magnetic_order": "none"}, "notes_on_the_results": {"notes": ["The free electrons' plasma energy is 2.28 eV (2.1 along a, 2.0 along b and 2.7 along c). The plasmon is given for light polarised along c, where the crystal conducts best. That polarisation's ε₁ first rises through zero at 0.70 eV, but with an ε₂ of 42 that is too damped to count as a plasmon. The lowest zero that is sharp, or has little loss, is the plasmon at 19.90 eV.", "For light polarised along c, the ε₂ of the transitions between bands is already over 1 at 0.3 eV, the lowest energy that is looked at, so no onset is given. A clear window, in which it stays under 1 just above the plasmon, is looked for only where the plasmon lies under 5 eV.", "At 633 nm, depending on the polarisation, it reflects 59% along a, 62% along b and 64% along c, a contrast of 4 points by the unrounded values.", "The absorption of a small sphere of it in water has no strong, clear peak between 0.5 and 5 eV, but rises to 44 μm² per μm³ by 5 eV. The sphere's plasmon needs ε₁ near −3.5 and a small ε₂.", "From 6.75 eV to 7.24 eV, ε₁ is negative for one polarisation and positive for another, and that is the widest of several such stretches. But to count as hyperbolic it has to be larger in size than ε₂ in both, and no such range is 0.05 eV wide. Within that stretch it comes nearest at 6.88 eV, where ε is 0.47 + 7.6i along a, −0.41 + 7.8i along b and 0.92 + 7.1i along c."]}, "run_times": {"this_property": ["r²SCAN single point with independent-particle optics (16 atoms, 252 k-points, 126-point k-mesh for the optics, 252 bands, k·p interpolation between the k-points): 2.3 min on 4 vCPUs (AMD EPYC)."]}}